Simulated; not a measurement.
{"title": "Co-reactant's ligand exchange, on hydroxylated rutile SnO₂(110), with 4.7 terminal OH and 4.7 bridging OH per nm²: first InMe₃ binds at O–H and loses Me as CH₄; and in this step H₂O replaces the grafted group's Me with OH, releasing CH₄", "sort": "co-reactant's ligand exchange", "process": "Steps of this sort occur in a co-reactant's half-cycle of atomic layer deposition. These molecules and this surface are one of many combinations that were calculated for comparison, and need not be a working process.", "equation": "O–InMe₂* + H₂O → O–InMe(OH)* + CH₄", "notation": "A star marks what is bound to the surface. The atoms before a grafted atom count the surface's hydrogens that its ligands have taken, and it may be bonded to more. Me is methyl.", "surface": "hydroxylated rutile SnO₂(110), with 4.7 terminal OH and 4.7 bridging OH per nm², carrying the product of O–H* + InMe₃ → O–InMe₂* + CH₄. Its In atom is bonded to one O and one OH of the face's own", "molecules": ["InMe₃, trimethylindium (TMIn)", "H₂O, water", "CH₄, methane"], "series": [{"series": "on several surfaces: first InMe₃ binds at X–H and loses Me as CH₄; and in this step H₂O replaces the grafted group's Me with OH, releasing CH₄", "what_changes": "the surface", "here": "hydroxylated rutile SnO₂(110), with 4.7 terminal OH and 4.7 bridging OH per nm²"}, {"series": "on hydroxylated rutile SnO₂(110), with 4.7 terminal OH and 4.7 bridging OH per nm²: first MMe₃ binds at O–H and loses Me as CH₄; and in this step H₂O replaces the grafted group's Me with OH, releasing CH₄", "what_changes": "the central atom M", "here": "In"}, {"series": "on hydroxylated rutile SnO₂(110), with 4.7 terminal OH and 4.7 bridging OH per nm²: first InL₃ binds at O–H and loses L as HL; and in this step H₂O replaces the grafted group's L with OH, releasing HL", "what_changes": "the ligand L", "here": "Me"}, {"series": "on hydroxylated rutile SnO₂(110), with 4.7 terminal OH and 4.7 bridging OH per nm²: first a precursor of In binds at O–H and loses Me as CH₄; and in this step H₂O replaces the grafted group's Me with OH, releasing CH₄", "what_changes": "the rest of the precursor", "here": "InMe₃"}], "method": {"slab": "The slab was cut from the bulk crystal, with 4 trilayers, of which the lowest 2 are held. Water was split on it, at places that were sought with the learned potential PET-MAD and ranked in r²SCAN+rVV10. Its back has the same ending, which is held too. The cell has r²SCAN+rVV10's own lattice constants. Binding on this face changes with the number of layers. On the bare slab, split water is bound about 0.1 eV (6%) more weakly than with five or six. For this record DFT relaxed all but the 90 held atoms of the slab's 188 (InSn₄₈C₂H₂₉O₁₀₈), in a periodic cell of 11.71 by 11.71 Å at 70° (1.29 nm²) that is 32.5 Å high.", "dft": "Plane-wave PAW DFT in our DFT code, with a cutoff of 540 eV (around which the plane waves fade out), the Γ point alone, Gaussian smearing of 0.01 eV and a dipole correction. Each gas is one molecule in a box, at the same cutoff. Structures were converged on r²SCAN+rVV10's own forces, to 0.03 eV/Å unless a doubt says otherwise, by our optimiser, in which a learned potential only chooses the next point. Each energy is then a single point with a search for lower electronic states, magnetic ones included. The values in HSE06-D3(BJ), rev-vdW-DF2, RPBE and ωB97M-V are such single points on r²SCAN+rVV10's structures, and not those methods' own minima or saddles. RPBE has no dispersion term, so can put a state that dispersion binds, as it does a large adsorbed molecule, far too high.", "search": "Paths were searched with the potential PET-MAD (PET-MAD-S 1.6, learned from r²SCAN without spin), with D3(BJ) added. From 8 choices of reacting atoms it relaxed 224 poses with the bonds half made, tried to climb from 32 of them to saddles, and drove the bonds from 20 other starts, and found 40 paths, repeats included. The choices were of these sorts: at the grafted In, with the molecule's hydrogen going straight to the Me; at the grafted In, with the molecule's proton passed on by an OH bonded to two Sn; at the grafted In, with the molecule's proton passed on by an OH bonded to one Sn; at the grafted In, with the molecule's proton passed on by an OH bonded to one In and one Sn. A second learned potential made 187 further searches for saddles and relaxed 200 poses of the adsorbed gas. 10 of the lowest paths were then tried in DFT. The record gives one that runs downhill from the gas if there is one, and otherwise the lowest, preferring those without side reactions. Each saddle has a negative curvature in DFT, and was followed down on both sides. A lower path, or another reaction altogether, may exist. Any barrier between the gas and the path's start wasn't searched for in DFT.", "zero_point_terms": "They are harmonic, from the vibrations of 19 atoms at and around the reacting bonds, with all the others held. Each is for r²SCAN+rVV10's own states, and needn't suit a method whose value is between others.", "warnings": "The optimiser's points go through the program's interface for dynamics, which can warn of a trajectory's energy whenever the search jumps to an unrelated structure. A real change of electronic state at a given structure shows against its single point, and is then listed as a doubt."}, "known_errors": ["This sort of step missed our check against measurements. Against 4 measured apparent activation energies, of silanes with silica's OH and of water with Al–CH₃, with zero-point terms added, r²SCAN+rVV10 was off by 0.27 eV on average (31% of their mean size), and too low in 2. On the same structures the error was 0.26 eV (30%) in HSE06-D3(BJ), 0.28 eV (33%) in rev-vdW-DF2, 0.48 eV (56%) in RPBE. Of 5 differences over 0.3 eV between those cases, r²SCAN+rVV10 had the right sign in 3, and was off by 0.45 eV (55%) on average. One reference was measured in supercritical CO₂, and one is our slope through two measured rates. No barrier of a metal precursor, or on a nitride, was checked. As a rough test of energies, one molecule's ligand exchanges in r²SCAN+rVV10 released this share of a whole cycle's measured heat, which includes the film's condensation: 72% for Al₂O₃.", "In 97 random steps of this kind, searched with one potential, a second search with twice the tries found a path more than 0.1 eV lower, or one with no barrier, in 16, where barriers averaged 0.9 eV. Three slower ones hadn't ended, and neither search can find a mechanism that wasn't among its routes.", "On our structures, mostly of non-metals, VASP's single points repeated 133 of r²SCAN+rVV10's barriers to 0.008 eV on average (1% of their mean size), and 159 reaction energies to 0.012 eV (1%). A finer k-mesh moved such values by under 0.01 eV on average (under 1%), and by 0.17 eV at most.", "Energies are electronic ones, extrapolated to no smearing, with no zero-point, thermal or entropy terms and no spin–orbit coupling. They hold for this slab and coverage, and the slab's size wasn't varied for this case."], "doubts": ["Some of these results are doubtful; see the notes after them."], "reacting_bonds": {"site_and_mechanism": "at the grafted In, with the molecule's proton passed on by an OH bonded to two Sn", "bonds_to_form": ["In180–O189", "H190–O157", "H163–C185"], "bonds_to_break": ["O189–H190", "O157–H163", "In180–C185"]}, "outcome": "One saddle was found on the path.", "values": [{"quantity": "barrier", "definition": "The energy of the saddle less that of the adsorbed complex. The path itself starts 0.10 eV above the latter, and no barrier between those two was calculated.", "eV": {"r²SCAN+rVV10": 1.06, "HSE06-D3(BJ)": 1.23, "rev-vdW-DF2": 1.16, "RPBE": 1.23, "ωB97M-V": 1.22}, "agreement": "The slab's 4 methods with dispersion span 0.17 eV, or 16% of r²SCAN+rVV10's value.", "zero_point_term_to_add_eV": {"r²SCAN+rVV10": -0.14}}, {"quantity": "saddle's energy from the gas", "definition": "The energy of the saddle less that of the reactants apart. It's negative where the saddle lies below the gas's level.", "eV": {"r²SCAN+rVV10": 0.3, "HSE06-D3(BJ)": 0.5, "rev-vdW-DF2": 0.45, "RPBE": 0.92, "ωB97M-V": 0.53}, "agreement": "The slab's 4 methods with dispersion agree on the sign, and span 0.23 eV, or 77% of r²SCAN+rVV10's value. RPBE, without dispersion, has the same sign as r²SCAN+rVV10.", "zero_point_term_to_add_eV": {"r²SCAN+rVV10": -0.04}}, {"quantity": "reverse barrier", "definition": "The energy of the saddle less that of the path's end.", "eV": {"r²SCAN+rVV10": 1.49, "HSE06-D3(BJ)": 1.59, "rev-vdW-DF2": 1.51, "RPBE": 1.75, "ωB97M-V": 1.61}, "agreement": "The slab's 4 methods with dispersion span 0.12 eV, or 8% of r²SCAN+rVV10's value.", "zero_point_term_to_add_eV": {"r²SCAN+rVV10": -0.07}}, {"quantity": "adsorption energy", "definition": "The energy of the adsorbed complex less that of the reactants apart. It's negative where the gas binds, before it reacts. Only places near the reacting sites were searched.", "eV": {"r²SCAN+rVV10": -0.77, "HSE06-D3(BJ)": -0.73, "rev-vdW-DF2": -0.71, "RPBE": -0.3, "ωB97M-V": -0.69}, "agreement": "The slab's 4 methods with dispersion agree on the sign, and span 0.08 eV, or 10% of r²SCAN+rVV10's value. RPBE, without dispersion, has the same sign as r²SCAN+rVV10.", "zero_point_term_to_add_eV": {"r²SCAN+rVV10": 0.1}}, {"quantity": "reaction energy", "definition": "The energy of the products apart less that of the reactants apart. It's negative where the step releases energy. The surface after was relaxed from this path's end, and may not be in its lowest form.", "eV": {"r²SCAN+rVV10": -1.03, "HSE06-D3(BJ)": -0.91, "rev-vdW-DF2": -0.93, "RPBE": -0.9, "ωB97M-V": -0.92}, "agreement": "The slab's 4 methods with dispersion agree on the sign, and span 0.12 eV, or 12% of r²SCAN+rVV10's value. RPBE, without dispersion, has the same sign as r²SCAN+rVV10.", "zero_point_term_to_add_eV": {"r²SCAN+rVV10": 0.02}}, {"quantity": "reaction energy before anything leaves", "definition": "The energy of the path's end less that of the reactants apart.", "eV": {"r²SCAN+rVV10": -1.19, "HSE06-D3(BJ)": -1.09, "rev-vdW-DF2": -1.06, "RPBE": -0.82, "ωB97M-V": -1.09}, "agreement": "The slab's 4 methods with dispersion agree on the sign, and span 0.13 eV, or 11% of r²SCAN+rVV10's value. RPBE, without dispersion, has the same sign as r²SCAN+rVV10.", "zero_point_term_to_add_eV": {"r²SCAN+rVV10": 0.03}}, {"quantity": "desorption energy of what leaves", "definition": "The energy of the products apart less that of the path's end. It includes the surface's relaxation afterwards, and no barrier to it was searched for.", "eV": {"r²SCAN+rVV10": 0.16, "HSE06-D3(BJ)": 0.18, "rev-vdW-DF2": 0.13, "RPBE": -0.08, "ωB97M-V": 0.16}, "agreement": "The slab's 4 methods with dispersion agree on the sign, and span 0.05 eV, or 31% of r²SCAN+rVV10's value. RPBE, without dispersion, has the opposite sign to r²SCAN+rVV10.", "zero_point_term_to_add_eV": {"r²SCAN+rVV10": -0.01}}], "rate_constants": {"about": "log₁₀ of rates in s⁻¹ over one saddle at one site, by harmonic transition-state theory. Each takes its method's energies, and r²SCAN+rVV10's quantum vibrations of the atoms that the zero-point terms cover, with those under 50 cm⁻¹ raised to that. The spread is that of the methods with dispersion. It isn't the whole error, since tunnelling, other paths, anharmonic motion and the other atoms' entropy are left out. None is given where a barrier is too low for the theory, or from a molecule that the method binds by under 3kT. They haven't been checked against measurements, and aren't rates of growth or etching.", "tables": [{"of": "From the gas over the saddle. It's for a free site and an ideal gas at 1 Torr, and holds while adsorbed molecules mostly desorb again. None is given where they would mostly fill the site.", "rates": [{"celsius": 100, "log10_per_second": {"r²SCAN+rVV10": -0.8, "HSE06-D3(BJ)": -3.5, "rev-vdW-DF2": -2.9, "RPBE": -9.3, "ωB97M-V": -3.9}, "spread_in_decades": 3.1}, {"celsius": 200, "log10_per_second": {"r²SCAN+rVV10": -0.1, "HSE06-D3(BJ)": -2.2, "rev-vdW-DF2": -1.7, "RPBE": -6.8, "ωB97M-V": -2.6}, "spread_in_decades": 2.5}, {"celsius": 300, "log10_per_second": {"r²SCAN+rVV10": 0.4, "HSE06-D3(BJ)": -1.4, "rev-vdW-DF2": -1.0, "RPBE": -5.1, "ωB97M-V": -1.6}, "spread_in_decades": 2.0}, {"celsius": 400, "log10_per_second": {"r²SCAN+rVV10": 0.7, "HSE06-D3(BJ)": -0.8, "rev-vdW-DF2": -0.4, "RPBE": -3.9, "ωB97M-V": -1.0}, "spread_in_decades": 1.7}]}, {"of": "From the adsorbed complex over the saddle. The molecule can desorb instead, so this doesn't rank gases by how readily they react.", "rates": [{"celsius": 100, "log10_per_second": {"r²SCAN+rVV10": 0.5, "HSE06-D3(BJ)": -1.6, "rev-vdW-DF2": -0.7, "RPBE": -1.7, "ωB97M-V": -1.5}, "spread_in_decades": 2.1}, {"celsius": 200, "log10_per_second": {"r²SCAN+rVV10": 3.3, "HSE06-D3(BJ)": 1.5, "rev-vdW-DF2": 2.3, "RPBE": 1.5, "ωB97M-V": 1.6}, "spread_in_decades": 1.8}, {"celsius": 300, "log10_per_second": {"r²SCAN+rVV10": 5.0, "HSE06-D3(BJ)": 3.6, "rev-vdW-DF2": 4.2, "RPBE": 3.6, "ωB97M-V": 3.7}, "spread_in_decades": 1.4}, {"celsius": 400, "log10_per_second": {"r²SCAN+rVV10": 6.3, "HSE06-D3(BJ)": 5.1, "rev-vdW-DF2": 5.6, "RPBE": 5.1, "ωB97M-V": 5.1}, "spread_in_decades": 1.2}]}, {"of": "Backwards from the path's end over the saddle. The molecule can desorb instead, so this doesn't rank gases by how readily they react.", "rates": [{"celsius": 100, "log10_per_second": {"r²SCAN+rVV10": -8.6, "HSE06-D3(BJ)": -10.0, "rev-vdW-DF2": -8.9, "RPBE": null, "ωB97M-V": -10.3}, "spread_in_decades": 1.7}, {"celsius": 200, "log10_per_second": {"r²SCAN+rVV10": -4.6, "HSE06-D3(BJ)": -5.8, "rev-vdW-DF2": null, "RPBE": null, "ωB97M-V": -6.0}}, {"celsius": 300, "log10_per_second": {"r²SCAN+rVV10": null, "HSE06-D3(BJ)": -3.0, "rev-vdW-DF2": null, "RPBE": null, "ωB97M-V": -3.2}}]}]}, "notes": ["A separate search over sites and conformers found no product of this equation alone that lies more than 0.05 eV below this path's."], "states": {"about": "All of these are r²SCAN+rVV10's, unless a key names another method. An atom's number is its place in the cell, and a bonded neighbour is any atom within about 1.3 times the sum of the covalent radii, which at a saddle can be a mere contact. Energies count from the surface before the step, with any arriving gas far away. An imaginary wavenumber is from DFT's curvature along a direction that the optimiser's model gave, so its size is a lower limit. Stiff vibrations are the harmonic ones above 1300 cm⁻¹, of the atoms around the reacting bonds alone. A slab's gap and edges are those of the whole thin slab at its k-points, surface states and underside included, so they aren't the material's own. Where a molecule has no bound empty level, its LUMO is a state of its box. The dipole is the whole cell's, and is positive where its positive end is on top.", "in_order": [{"state": "the surface before the step", "is": "a minimum", "lengths_Å": {"H163–C185": 2.69, "O157–H163": 0.99, "In180–C185": 2.16}, "bonded_neighbours_Å": {"O157": "H163 0.99, Sn146 2.10, Sn145 2.12", "H163": "O157 0.99", "In180": "C181 2.15, C185 2.16, O160 2.17, O170 2.25", "C185": "H186 1.09, H187 1.09, H188 1.09, In180 2.16"}, "bader_charges_e": {"O157": -1.27, "H163": 0.63, "In180": 1.46, "C185": -0.39}, "gap_eV": {"r²SCAN+rVV10": 1.46, "HSE06-D3(BJ)": 2.18}, "band_edges_from_the_vacuum_eV": {"r²SCAN+rVV10": {"highest_filled": -6.4, "lowest_empty": -4.95}, "HSE06-D3(BJ)": {"highest_filled": -6.92, "lowest_empty": -4.75}}, "dipole_e_Å": 0.17}, {"state": "the arriving gas", "is": "a molecule of H₂O", "lengths_Å": {"O189–H190": 0.96}, "stiff_vibrations_per_cm": [1642, 3811, 3913], "bonded_neighbours_Å": {"O189": "H190 0.96, H191 0.96", "H190": "O189 0.96"}, "bader_charges_e": {"O189": -1.13, "H190": 0.57}, "homo_lumo_gap_eV": {"r²SCAN+rVV10": 7.22, "HSE06-D3(BJ)": 7.97}}, {"state": "the adsorbed complex", "is": "a minimum off the path, the lowest that was found with the gas whole, which may lie at another site", "energy_eV": -0.77, "lengths_Å": {"O189–H190": 0.96, "O189–H179": 1.65, "H191–O173": 1.74}, "bonded_neighbours_Å": {"O173": "H174 0.97, Sn144 2.03", "H179": "O170 1.00", "O189": "H190 0.96, H191 0.99", "H190": "O189 0.96", "H191": "O189 0.99"}, "bader_charges_e": {"O173": -1.25, "H179": 0.64, "O189": -1.21, "H190": 0.58, "H191": 0.63, "sum over the atoms from the gas": 0.01}, "gap_eV": {"r²SCAN+rVV10": 1.31, "HSE06-D3(BJ)": 2.03}, "dipole_e_Å": 0.03}, {"state": "the path's start", "is": "a minimum", "energy_eV": -0.66, "lengths_Å": {"In180–O189": 2.51, "H190–O157": 2.6, "H163–C185": 2.9, "O189–H190": 0.97, "O157–H163": 1.0, "In180–C185": 2.16}}, {"state": "the saddle", "is": "a saddle", "energy_eV": 0.3, "lengths_Å": {"In180–O189": 2.5, "H190–O157": 2.34, "H163–C185": 1.39, "O189–H190": 0.97, "O157–H163": 1.28, "In180–C185": 2.31}, "angles_deg": {"H190–O189–In180": 101, "C185–In180–O189": 77, "O189–H190–O157": 138, "H163–O157–H190": 70, "O157–H163–C185": 166, "In180–C185–H163": 78}, "imaginary_wavenumber_per_cm": 1229, "bonded_neighbours_Å": {"O157": "Sn145 2.06, Sn146 2.07", "H163": "C185 1.39", "In180": "O160 2.08, O170 2.30, O189 2.50, C181 2.14, C185 2.31", "C185": "H187 1.09, H186 1.09, H188 1.10, H163 1.39, In180 2.31", "O189": "H190 0.97, H191 0.99, In180 2.50", "H190": "O189 0.97"}, "bader_charges_e": {"O157": -1.27, "H163": 0.46, "In180": 1.64, "C185": -0.47, "O189": -1.22, "H190": 0.59}, "gap_eV": {"r²SCAN+rVV10": 2.14, "HSE06-D3(BJ)": 2.96}, "dipole_e_Å": 0.32}, {"state": "the path's end", "is": "a minimum", "energy_eV": -1.19, "lengths_Å": {"In180–O189": 2.07, "H190–O157": 1.0, "H163–C185": 1.09, "O189–H190": 1.63, "O157–H163": 5.22, "In180–C185": 4.07}, "bonded_neighbours_Å": {"O157": "H190 1.00, Sn145 2.08, Sn146 2.08", "H163": "C185 1.09", "In180": "O189 2.07, O160 2.10, O170 2.14, C181 2.13", "C185": "H188 1.09, H163 1.09, H186 1.09, H187 1.09", "O189": "H191 0.96, In180 2.07", "H190": "O157 1.00"}, "bader_charges_e": {"O157": -1.31, "H163": 0.0, "In180": 1.67, "C185": 0.01, "O189": -1.24, "H190": 0.66}, "gap_eV": {"r²SCAN+rVV10": 2.01, "HSE06-D3(BJ)": 3.11}, "dipole_e_Å": 0.42}, {"state": "the surface after the step", "is": "a minimum", "lengths_Å": {"In180–O189": 2.07, "H190–O157": 1.0, "O189–H190": 1.63}, "stiff_vibrations_per_cm": [1450, 1459, 3001, 3054, 3150, 3154, 3599, 3847], "bonded_neighbours_Å": {"O157": "H190 1.00, Sn145 2.08, Sn146 2.08", "In180": "O189 2.07, O160 2.10, O170 2.14, C181 2.13", "O189": "H191 0.96, In180 2.07", "H190": "O157 1.00"}, "bader_charges_e": {"O157": -1.31, "In180": 1.67, "O189": -1.24, "H190": 0.66}, "gap_eV": {"r²SCAN+rVV10": 2.01, "HSE06-D3(BJ)": 3.11}, "band_edges_from_the_vacuum_eV": {"r²SCAN+rVV10": {"highest_filled": -6.55, "lowest_empty": -4.54}, "HSE06-D3(BJ)": {"highest_filled": -7.45, "lowest_empty": -4.33}}, "dipole_e_Å": 0.46}, {"state": "the leaving gas", "is": "a molecule of CH₄", "lengths_Å": {"H163–C185": 1.09}, "bonded_neighbours_Å": {"H163": "C185 1.09", "C185": "H163 1.09, H188 1.09, H186 1.09, H187 1.09"}, "bader_charges_e": {"H163": -0.01, "C185": 0.02}, "homo_lumo_gap_eV": {"r²SCAN+rVV10": 9.74, "HSE06-D3(BJ)": 10.18}}]}, "structures": {"about": "Positions in Å of the reacting groups and the atoms that hold them, with the vacuum along +z. The slab is periodic in its plane, so two bonded atoms may be printed a cell apart. The minima and saddles are r²SCAN+rVV10's.", "the path's start": "Sn145 3.88 2.77 18.44; Sn146 6.52 4.62 18.43; O157 5.30 3.58 19.81; O160 2.66 1.80 19.73; H163 5.84 2.84 20.21; O170 4.23 -0.60 20.57; In180 3.18 1.25 21.77; C181 1.38 0.44 22.60; C185 4.98 1.85 22.80; H186 5.54 2.66 22.33; H187 4.64 2.20 23.77; H188 5.65 1.01 22.96; O189 2.65 3.70 21.92; H190 3.43 4.11 21.55; H191 1.90 4.05 21.39", "the saddle": "Sn145 3.90 2.80 18.41; Sn146 6.49 4.58 18.52; O157 5.18 3.62 19.81; O160 2.65 1.83 19.70; H163 5.25 2.91 20.88; O170 4.25 -0.55 20.58; In180 3.47 1.39 21.56; C181 2.26 0.56 23.12; C185 5.42 2.45 22.17; H186 6.42 2.82 21.92; H187 5.00 3.09 22.95; H188 5.69 1.47 22.59; O189 2.76 3.77 21.78; H190 3.45 4.22 21.27; H191 1.92 4.05 21.34", "the path's end": "Sn145 3.88 2.79 18.46; Sn146 6.52 4.61 18.44; O157 5.20 3.71 19.77; O160 2.63 1.80 19.78; H163 6.55 -0.28 22.86; O170 4.25 -0.81 20.56; In180 3.32 0.86 21.52; C181 1.90 0.31 23.02; C185 6.41 -1.35 22.97; H186 7.16 -1.75 23.66; H187 5.42 -1.57 23.37; H188 6.52 -1.81 21.99; O189 5.00 2.05 21.74; H190 5.32 3.18 20.62; H191 5.19 2.31 22.65"}, "notes_on_the_results": {"doubts": ["Another proposed path, which might be lower, came to nothing in DFT. The path has a hump, at which no saddle was found."]}, "run_times": ["search for the lowest product with the learned potential PET-MAD and D3(BJ), 2 runs (191 to 193 atoms): 858 to 1,203 s each on 16 vCPUs (AMD EPYC).", "first guesses at the step's saddles with the learned potential PET-MAD and D3(BJ), 2 runs (191 to 193 atoms): 637 to 927 s each on 16 vCPUs (AMD EPYC, Intel Xeon).", "relaxations with a learned potential, and not DFT, 3 runs (186 to 191 atoms): 50 to 65 s each on one shared H100.", "checks of the proposed structures with the learned potential PET-MAD and D3(BJ), 3 runs (191 to 193 atoms): 83 to 743 s each on 8 vCPUs (AMD EPYC).", "r²SCAN+rVV10 relaxation in our DFT code, with the learned potential PET-MAD choosing the steps, 15 runs (180 to 191 atoms): 73 to 410 s each on 16 vCPUs (AMD EPYC, Intel Xeon).", "r²SCAN+rVV10 single point in our DFT code, with a search for lower electronic states, 18 runs (180 to 191 atoms): 77 to 505 s each on 16 vCPUs (AMD EPYC, AMD EPYC 9R45, Intel Xeon, Intel Xeon 6975P-C).", "r²SCAN+rVV10 relaxation of a molecule in our DFT code, with the learned potential PET-MAD choosing the steps, 4 runs (3 to 13 atoms): 12 to 23 s each on 8 vCPUs (AMD EPYC).", "r²SCAN+rVV10 single point of a molecule in our DFT code, with a search for lower electronic states, 4 runs (3 to 13 atoms): 15 to 28 s each on 8 vCPUs (AMD EPYC, AMD EPYC 9755).", "search for the step's paths with the learned potential PET-MAD and D3(BJ) (191 atoms): 9,048 s on 16 vCPUs (AMD EPYC).", "searches for saddles and their ends with a learned potential, and not DFT, 3 runs (191 atoms): 57 to 378 s each on one shared H100.", "turning groups about their bonds, with no energies: 2 s on 4 vCPUs (Intel Xeon).", "r²SCAN+rVV10 search for saddles and their ends in our DFT code, with the learned potential PET-MAD choosing the steps (191 atoms): 7,835 s on 16 vCPUs (Intel Xeon).", "rev-vdW-DF2 single point of a molecule in our DFT code, with a search for lower electronic states, 2 runs (3 to 5 atoms): 11 to 18 s each on 8 vCPUs (AMD EPYC).", "RPBE single point of a molecule in our DFT code, with a search for lower electronic states, 2 runs (3 to 5 atoms): 6 to 10 s each on 8 vCPUs (AMD EPYC).", "HSE06-D3(BJ) single point of a molecule in our DFT code, with a search for lower electronic states, 2 runs (3 to 5 atoms): 12 to 17 s each on 8 vCPUs (AMD EPYC).", "ωB97M-V single point of a molecule in our DFT code, with a search for lower electronic states, 2 runs (3 to 5 atoms): 34 to 52 s each on 8 vCPUs (AMD EPYC).", "rev-vdW-DF2 single point in our DFT code, with a search for lower electronic states (188 atoms): 101 s on 16 vCPUs (AMD EPYC).", "RPBE single point in our DFT code, with a search for lower electronic states (188 atoms): 87 s on 16 vCPUs (AMD EPYC).", "HSE06-D3(BJ) single point in our DFT code, with a search for lower electronic states (188 atoms): 19 s on one H100.", "ωB97M-V single point in our DFT code, with a search for lower electronic states (188 atoms): 51 s on one H100.", "rev-vdW-DF2 single points on 4 structures in our DFT code, with a search for lower electronic states (191 atoms): 634 s on 16 vCPUs (Intel Xeon).", "RPBE single points on 4 structures in our DFT code, with a search for lower electronic states (191 atoms): 362 s on 16 vCPUs (Intel Xeon 6975P-C).", "HSE06-D3(BJ) single points on 4 structures in our DFT code, with a search for lower electronic states (191 atoms): 76 s on one H100.", "ωB97M-V single points on 4 structures in our DFT code, with a search for lower electronic states (191 atoms): 145 s on one H100.", "r²SCAN+rVV10 force constants by finite differences in our DFT code, 5 runs (186 to 191 atoms): 1,240 to 2,833 s each on 16 vCPUs (AMD EPYC, Intel Xeon, Intel Xeon 6975P-C).", "r²SCAN+rVV10 force constants by finite differences in our DFT code, 2 runs (3 to 5 atoms): 35 to 98 s each on 8 vCPUs (AMD EPYC)."]}